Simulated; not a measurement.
{"series": "Ions by the loss of CO from MCl(CO), in the gas", "what_changes": "the central atom, M", "about": "These values are gathered from the members' own records, and the series may have further members that aren't given here. A pair of members is compared in the methods that have both. The methods disagree on it if two put it in opposite orders, each by more than any stated margin, and it's otherwise too close to tell if one is within that margin. Signs are counted likewise. A percentage is null where the mean size is within the margin. Agreement between methods doesn't show that they're right.", "quantities": [{"quantity": "the threshold at 0 K of dissociative ionisation, in eV", "methods_and_checks": ["A threshold is the least energy that an electron has to bring for the parts at rest, with no barrier or resonance calculated, and a negative one means that the step gives out energy. Single points in PySCF, in a triple-zeta basis with diffuse functions (quadruple zeta for CCSD(T)), on ωB97X-D3(BJ) structures, with a shared spin–orbit shift and, unless the value is vertical, zero-point energy. A member may never have been made. Each ion has the lowest form that any start reached. Other isomers weren't searched for, and may lie lower. The check that follows covers only the members that are marked as within it. On 16 measured thresholds of dissociative ionisation (of halomethanes, three hydrides and three carbonyls), ωB97M-V is off by a mean of 0.25 eV (2.1%), which passes the limit of 3% that was set beforehand, as do its trends."], "members": [{"member": "e⁻ + MoCl(CO) → MoCl⁺ + CO + 2 e⁻", "ωB97M-V": 9.33, "PBE0-D3(BJ)": 9.71, "r²SCAN-D4": 9.98, "B2GP-PLYP-D3(BJ)": 9.51, "CCSD(T)": 9.55}, {"member": "e⁻ + MnCl(CO) → MnCl⁺ + CO + 2 e⁻", "note": "In the reference determinant of CCSD(T), MnCl(CO) is a mixture of spins (⟨S²⟩ is 6.62, against 6.00 for a pure quintet), which makes CCSD(T) and B2GP-PLYP-D3(BJ) less sure.", "ωB97M-V": 8.36, "PBE0-D3(BJ)": 8.61, "r²SCAN-D4": 8.89, "B2GP-PLYP-D3(BJ)": 8.14, "CCSD(T)": 8.27}, {"member": "e⁻ + FeCl(CO) → FeCl⁺ + CO + 2 e⁻", "note": "In the reference determinant of B2GP-PLYP-D3(BJ), FeCl(CO) is a mixture of spins (⟨S²⟩ is 4.22, against 3.75 for a pure quartet), which makes B2GP-PLYP-D3(BJ) less sure.", "ωB97M-V": 9.37, "PBE0-D3(BJ)": 9.66, "r²SCAN-D4": 10.1, "B2GP-PLYP-D3(BJ)": 9.3, "CCSD(T)": 9.57}, {"member": "e⁻ + RuCl(CO) → RuCl⁺ + CO + 2 e⁻", "note": "The doublet of RuCl(CO) lies too close to its quartet to be sure of its spin.", "ωB97M-V": 9.84, "PBE0-D3(BJ)": 10.17, "r²SCAN-D4": 10.33, "B2GP-PLYP-D3(BJ)": 10.13, "CCSD(T)": 10.04}, {"member": "e⁻ + CoCl(CO) → CoCl⁺ + CO + 2 e⁻", "ωB97M-V": 10.31, "PBE0-D3(BJ)": 10.54, "r²SCAN-D4": 11.03, "B2GP-PLYP-D3(BJ)": 10.92, "CCSD(T)": 10.57}, {"member": "e⁻ + RhCl(CO) → RhCl⁺ + CO + 2 e⁻", "note": "The singlet of RhCl(CO) lies too close to its triplet to be sure of its spin.", "ωB97M-V": 10.72, "PBE0-D3(BJ)": 10.99, "r²SCAN-D4": 11.15, "B2GP-PLYP-D3(BJ)": 11.07, "CCSD(T)": 10.9}, {"member": "e⁻ + IrCl(CO) → IrCl⁺ + CO + 2 e⁻", "ωB97M-V": 11.4, "PBE0-D3(BJ)": 11.8, "r²SCAN-D4": 12.0, "B2GP-PLYP-D3(BJ)": 11.82, "CCSD(T)": 11.57}, {"member": "e⁻ + PtCl(CO) → PtCl⁺ + CO + 2 e⁻", "ωB97M-V": 12.0, "PBE0-D3(BJ)": 12.31, "r²SCAN-D4": 12.46, "B2GP-PLYP-D3(BJ)": 12.31, "CCSD(T)": 12.13}, {"member": "e⁻ + CuCl(CO) → CuCl⁺ + CO + 2 e⁻", "note": "ωB97M-V is 0.38 eV from CCSD(T) for this value, so the main value is unsure.", "ωB97M-V": 11.64, "PBE0-D3(BJ)": 11.77, "r²SCAN-D4": 12.09, "B2GP-PLYP-D3(BJ)": 12.04, "CCSD(T)": 12.03}, {"member": "e⁻ + AgCl(CO) → AgCl⁺ + CO + 2 e⁻", "ωB97M-V": 10.82, "PBE0-D3(BJ)": 11.07, "r²SCAN-D4": 11.36, "B2GP-PLYP-D3(BJ)": 11.03, "CCSD(T)": 11.03}, {"member": "e⁻ + AuCl(CO) → AuCl⁺ + CO + 2 e⁻", "ωB97M-V": 12.43, "PBE0-D3(BJ)": 12.73, "r²SCAN-D4": 13.0, "B2GP-PLYP-D3(BJ)": 12.81, "CCSD(T)": 12.66}], "agreement": {"margin": 0.05, "all methods": {"on_each_member's_sign": {"agree": 11, "disagree": 0}, "on_each_pair's_order": {"agree": 52, "disagree": 1, "too_close_to_tell": 2}}, "PBE0-D3(BJ) against ωB97M-V": {"on_each_member's_sign": {"agree": 11, "disagree": 0}, "on_each_pair's_order": {"agree": 53, "disagree": 0, "too_close_to_tell": 2}, "mean_difference": 0.285, "mean_absolute_difference_as_percent_of_the_mean_size": 2.7, "mean_absolute_difference_in_changes_between_members_as_percent_of_their_mean_size": 5.6}, "r²SCAN-D4 against ωB97M-V": {"on_each_member's_sign": {"agree": 11, "disagree": 0}, "on_each_pair's_order": {"agree": 54, "disagree": 0, "too_close_to_tell": 1}, "mean_difference": 0.561, "mean_absolute_difference_as_percent_of_the_mean_size": 5.3, "mean_absolute_difference_in_changes_between_members_as_percent_of_their_mean_size": 8.2}, "B2GP-PLYP-D3(BJ) against ωB97M-V": {"on_each_member's_sign": {"agree": 11, "disagree": 0}, "on_each_pair's_order": {"agree": 53, "disagree": 0, "too_close_to_tell": 2}, "mean_difference": 0.26, "mean_absolute_difference_as_percent_of_the_mean_size": 3.0, "mean_absolute_difference_in_changes_between_members_as_percent_of_their_mean_size": 17.3}, "CCSD(T) against ωB97M-V": {"on_each_member's_sign": {"agree": 11, "disagree": 0}, "on_each_pair's_order": {"agree": 54, "disagree": 0, "too_close_to_tell": 1}, "mean_difference": 0.191, "mean_absolute_difference_as_percent_of_the_mean_size": 2.0, "mean_absolute_difference_in_changes_between_members_as_percent_of_their_mean_size": 7.7}}}, {"quantity": "the threshold at 0 K of dissociative attachment, with the electron on what remains, in eV", "methods_and_checks": ["A threshold is the least energy that an electron has to bring for the parts at rest, with no barrier or resonance calculated, and a negative one means that the step gives out energy. Single points in PySCF, in a triple-zeta basis with diffuse functions (quadruple zeta for CCSD(T)), on ωB97X-D3(BJ) structures, with a shared spin–orbit shift and, unless the value is vertical, zero-point energy. A member may never have been made. Each ion has the lowest form that any start reached. Other isomers weren't searched for, and may lie lower. Thresholds of attachment aren't checked against measurements."], "members": [{"member": "e⁻ + MoCl(CO) → MoCl⁻ + CO", "note": "The quintet of MoCl⁻ lies too close to its septet to be sure of its spin.", "ωB97M-V": 0.21, "PBE0-D3(BJ)": 0.44, "r²SCAN-D4": 0.5, "B2GP-PLYP-D3(BJ)": 0.4, "CCSD(T)": 0.18}, {"member": "e⁻ + MnCl(CO) → MnCl⁻ + CO", "note": "In the reference determinant of CCSD(T), MnCl(CO) is a mixture of spins (⟨S²⟩ is 6.62, against 6.00 for a pure quintet), which makes CCSD(T) and B2GP-PLYP-D3(BJ) less sure.", "ωB97M-V": -0.95, "PBE0-D3(BJ)": -0.46, "r²SCAN-D4": -0.15, "B2GP-PLYP-D3(BJ)": -1.07, "CCSD(T)": -1.03}, {"member": "e⁻ + FeCl(CO) → FeCl⁻ + CO", "note": "In the reference determinant of B2GP-PLYP-D3(BJ), FeCl(CO) is a mixture of spins (⟨S²⟩ is 4.22, against 3.75 for a pure quartet), which makes B2GP-PLYP-D3(BJ) less sure.", "ωB97M-V": -0.21, "PBE0-D3(BJ)": 0.17, "r²SCAN-D4": 0.46, "B2GP-PLYP-D3(BJ)": -0.18, "CCSD(T)": -0.08}, {"member": "e⁻ + RuCl(CO) → RuCl⁻ + CO", "note": "The doublet of RuCl(CO) lies too close to its quartet to be sure of its spin.", "ωB97M-V": 0.3, "PBE0-D3(BJ)": 0.69, "r²SCAN-D4": 0.76, "B2GP-PLYP-D3(BJ)": 0.56, "CCSD(T)": 0.35}, {"member": "e⁻ + CoCl(CO) → CoCl⁻ + CO", "ωB97M-V": 0.21, "PBE0-D3(BJ)": 0.49, "r²SCAN-D4": 0.76, "B2GP-PLYP-D3(BJ)": 0.96, "CCSD(T)": 0.44}, {"member": "e⁻ + RhCl(CO) → RhCl⁻ + CO", "note": "The singlet of RhCl(CO) lies too close to its triplet to be sure of its spin. In ωB97M-V, RhCl⁻ is a mixture of spins (⟨S²⟩ is 1.00, against 0.75 for a pure doublet), and no energy is corrected for that.", "ωB97M-V": 0.19, "PBE0-D3(BJ)": 0.58, "r²SCAN-D4": 0.73, "B2GP-PLYP-D3(BJ)": 0.61, "CCSD(T)": 0.37}, {"member": "e⁻ + IrCl(CO) → IrCl⁻ + CO", "note": "The doublet of IrCl⁻ lies too close to its quartet to be sure of its spin.", "ωB97M-V": 0.62, "PBE0-D3(BJ)": 0.99, "r²SCAN-D4": 1.0, "B2GP-PLYP-D3(BJ)": 0.86, "CCSD(T)": 0.55}, {"member": "e⁻ + PtCl(CO) → PtCl⁻ + CO", "ωB97M-V": 0.41, "PBE0-D3(BJ)": 0.67, "r²SCAN-D4": 0.73, "B2GP-PLYP-D3(BJ)": 0.4, "CCSD(T)": 0.17}, {"member": "e⁻ + CuCl(CO) → CuCl⁻ + CO", "ωB97M-V": 0.32, "PBE0-D3(BJ)": 0.43, "r²SCAN-D4": 0.7, "B2GP-PLYP-D3(BJ)": 0.59, "CCSD(T)": 0.56}, {"member": "e⁻ + AgCl(CO) → AgCl⁻ + CO", "ωB97M-V": -0.44, "PBE0-D3(BJ)": -0.37, "r²SCAN-D4": -0.27, "B2GP-PLYP-D3(BJ)": -0.35, "CCSD(T)": -0.43}, {"member": "e⁻ + AuCl(CO) → AuCl⁻ + CO", "ωB97M-V": 0.13, "PBE0-D3(BJ)": 0.35, "r²SCAN-D4": 0.45, "B2GP-PLYP-D3(BJ)": 0.3, "CCSD(T)": 0.12}], "agreement": {"margin": 0.05, "all methods": {"on_each_member's_sign": {"agree": 10, "disagree": 1}, "on_each_pair's_order": {"agree": 34, "disagree": 11, "too_close_to_tell": 10}}, "PBE0-D3(BJ) against ωB97M-V": {"on_each_member's_sign": {"agree": 10, "disagree": 1}, "on_each_pair's_order": {"agree": 47, "disagree": 2, "too_close_to_tell": 6}, "mean_difference": 0.29, "mean_absolute_difference_as_percent_of_the_mean_size": 79.9, "mean_absolute_difference_in_changes_between_members_as_percent_of_their_mean_size": 31.4}, "r²SCAN-D4 against ωB97M-V": {"on_each_member's_sign": {"agree": 10, "disagree": 1}, "on_each_pair's_order": {"agree": 39, "disagree": 2, "too_close_to_tell": 14}, "mean_difference": 0.444, "mean_absolute_difference_as_percent_of_the_mean_size": 122.3, "mean_absolute_difference_in_changes_between_members_as_percent_of_their_mean_size": 44.5}, "B2GP-PLYP-D3(BJ) against ωB97M-V": {"on_each_member's_sign": {"agree": 11, "disagree": 0}, "on_each_pair's_order": {"agree": 41, "disagree": 7, "too_close_to_tell": 7}, "mean_difference": 0.208, "mean_absolute_difference_as_percent_of_the_mean_size": 63.9, "mean_absolute_difference_in_changes_between_members_as_percent_of_their_mean_size": 54.5}, "CCSD(T) against ωB97M-V": {"on_each_member's_sign": {"agree": 11, "disagree": 0}, "on_each_pair's_order": {"agree": 42, "disagree": 5, "too_close_to_tell": 8}, "mean_difference": 0.0373, "mean_absolute_difference_as_percent_of_the_mean_size": 31.8, "mean_absolute_difference_in_changes_between_members_as_percent_of_their_mean_size": 36.1}}}]}